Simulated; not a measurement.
{"formula": "La15YMg4", "space_group": "P4/mmm", "property": "electric field gradients and quadrupole couplings", "method": {"name": "r²SCAN", "program": "dft", "known_error": "In our tests on 74 crystals, none a known magnet or with a U, 83 quadrupole couplings lay typically 10% from the measured ones, but small ones can be far off, and in four salts with nearly degenerate d orbitals Fe's Mössbauer splittings were mostly 1.6 to 3 times too large."}, "caution": "Some of these results are doubtful; see the notes after them.", "structure": {"cell": {"a": 5.18, "c": 25.909}, "sites": [["La", "1a", 0, 0, 0], ["La", "2e", 0, 0.5, 0.5], ["La", "2g", 0, 0, 0.205], ["La", "2g", 0, 0, 0.4015], ["La", "4i", 0, 0.5, 0.1038], ["La", "4i", 0, 0.5, 0.3029], ["Y", "1c", 0.5, 0.5, 0], ["Mg", "2h", 0.5, 0.5, 0.2041], ["Mg", "2h", 0.5, 0.5, 0.4014]], "relaxed_in": "r²SCAN", "starting_structure": "a calculated one from the Alexandria database"}, "values": {"sites": null}, "ground_state": {"method": "r²SCAN", "program": "dft", "energy_above_hull_meV_per_atom": 35, "magnetic_order": "antiferromagnetic"}, "notes_on_the_results": {"notes": ["The run for the nuclei lost most of the crystal's weak moments, so its values aren't those of the magnetic state.", "The gradients are for atoms at rest. Vzz is the tensor's principal value of largest size, in 10²¹ V/m², and η its asymmetry. C_Q is the size of eQVzz/h, for ¹³⁹La, which has spin 7/2 and Q = +206 mb (Stone, IAEA, INDC(NDS)-0833, 2021). A site's number counts its element's sites in the structure's order. None is given as a value, since a gradient at La didn't settle.", "The gradient at La1 didn't settle, since its Vzz of about +4.75 changes by 2.19 on a coarser mesh of k-points.", "At La2, Vzz = +10.2 at right angles to c and η = 0.01, so ¹³⁹La has C_Q = 50.8 MHz and its highest NQR line at 10.9 MHz. A coarser mesh of k-points changes it by 6%.", "At La3, Vzz = +9.60 along c and η = 0, so ¹³⁹La has C_Q = 47.8 MHz and its highest NQR line at 10.2 MHz. A coarser mesh of k-points changes it by 8%.", "At La4, Vzz = +9.17 along c and η = 0, so ¹³⁹La has C_Q = 45.7 MHz and its highest NQR line at 9.79 MHz. A coarser mesh of k-points changes it by 6%.", "At La5, Vzz = +6.98 at right angles to c and η = 0.28, so ¹³⁹La has C_Q = 34.8 MHz and its highest NQR line at 7.39 MHz. A coarser mesh of k-points changes it by 21%.", "At La6, Vzz = +10.4 at right angles to c and η = 0.11, so ¹³⁹La has C_Q = 51.6 MHz and its highest NQR line at 11.0 MHz. A coarser mesh of k-points changes it by 6%.", "Vzz at other sites: Y −1.90, Mg1 +0.13, Mg2 +0.07. Vzz at Mg is unsure, since it changes much with the k-points.", "At another element's site that isn't called unsure, a coarser mesh of k-points may change the gradient by up to a quarter, or by 0.04 × 10²¹ V/m² where it is small.", "The remaining notes are on the crystal's structure and ground state.", "DFT often gives a metal weak moments that the real one lacks, so this one's may not be real."]}, "run_times": {"this_property": ["r²SCAN single point with electric field gradients, 2 runs (40 atoms, spin-polarised): 12 min (81 k-points) and 78 min (49 k-points) on 16 vCPUs (Intel Xeon)."]}}